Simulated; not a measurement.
{"formula": "SrBe3O4", "space_group": "P-62c", "property": "point defect", "of": {"defect": "La on Sr's site"}, "method": {"name": "r²SCAN supercell at one k-point, searched from several starting structures in PBEsol, corrected for its size, and set against HSE06's band edges", "program": "VASP 6.6.1, with our DFT code for the band edges and the permittivity, and pydefect 0.10.1 for the correction"}, "notes": ["Charges from +1 to −1 were calculated, in a supercell of 112 atoms whose images lie 10.0 Å apart. There, at one mean-value k-point, away from Γ, VASP relaxed eleven defect structures with PBEsol, and then, with r²SCAN, the best at each charge that the defect held. A relaxation stops, often at its first step in the second functional, once it is predicted to gain under 4 meV more in the first or 8 meV in the second, and that gain is counted. One that runs out of steps may have up to 50 meV left. The size correction (after Kumagai and Oba) uses a static permittivity of 8.0 to 8.8 by axis.", "Where La has a partly filled d or f shell, its levels are less sure, since r²SCAN misplaces such a shell.", "The remaining notes are on the crystal's structure and ground state.", "The gap in r²SCAN is typically 20 to 30% too narrow, by our tests."], "caution": "Some of these results are doubtful; see the notes after them.", "values": {"host_band_gap_eV": 5.72, "stable_charges": [1, 0], "further_charges_may_be_stable": true, "transition_levels": [{"charges": "+1/0", "above_valence_band_eV": null, "below_conduction_band_eV": null}], "formation_energy_with_fermi_level_at_valence_band_top_eV": {"+1": -3.84, "0": null}, "formation_energy_with_fermi_level_in_mid_gap_eV": -0.98, "growth_for_these_energies": {"favours_the_defect": "most", "chemical_potentials_from_elements_at_0_K_eV": {"La": -0.55, "Sr": -0.2}, "in_equilibrium_with": ["solid BeO from the Materials Project", "solid LaBe₁₃ from the Materials Project", "solid SrLa₂BeO₅ from the Materials Project"]}, "unpaired_electrons": {"+1": 0, "0": 1}}, "structure": {"cell": {"a": 4.587, "c": 8.917}, "sites": [["Sr", "2c", "1/3", "2/3", 0.25], ["Be", "2a", 0, 0, 0], ["Be", "4f", "1/3", "2/3", 0.5711], ["O", "2d", "2/3", "1/3", 0.25], ["O", "6g", 0.3344, 0, 0]], "relaxed_in": "r²SCAN", "starting_structure": "a measured one from the Crystallography Open Database"}, "ground_state": {"method": "r²SCAN", "program": "our DFT code", "energy_above_hull_meV_per_atom": 0, "magnetic_order": "none"}, "notes_on_the_results": {"notes": ["Aligned by the mean electrostatic potential, HSE06's valence-band top lies 0.81 eV below r²SCAN's, and its conduction-band bottom 0.27 eV above r²SCAN's, whose gap is 4.65 eV with the supercell's settings. Unless it is said below, a deep level stays put while those edges move, so its depth changes by that edge's shift.", "At a charge of +1, it has 9 O at 2.51 to 2.69 Å and 8 Be at 2.88 to 3.11 Å, where Sr had 9 O at 2.65 to 2.70 Å and 8 Be at 2.86 to 3.09 Å. At a charge of 0, with one unpaired electron and 39% of the atoms' spin on one La, it has 9 O at 2.51 to 2.76 Å and 8 Be at 2.89 to 3.20 Å, where Sr had 9 O at 2.65 to 2.70 Å and 8 Be at 2.86 to 3.09 Å. At a charge of −1, it has 8 O at 2.51 to 2.78 Å and 8 Be at 2.88 to 3.05 Å, where Sr had 9 O at 2.65 to 2.70 Å and 8 Be at 2.86 to 3.09 Å (of which 2 Be are now 3.33 Å away and 1 O is now 3.10 Å away), and lies 0.3 Å off the site.", "The following capture's numbers are only for information, and aren't settled, since the energy of one of its two charges isn't. At a charge of 0 the defect can capture a hole from the valence-band top, which frees 4.89 eV. The atoms then move, by 2.7 amu^½ Å in mass-weighted distance, and give 1.21 eV to phonons, so the emission peaks at 3.68 eV. Of that relaxation, 0.37 eV is the correction for the cell's size, mostly for the ions' polarisation beyond it. The motion and its forces are only those within the cell. By the forces that set off that motion, the phonons' mean energy is 74 meV, and so the Huang–Rhys factor is 16. That makes the band 0.70 eV wide at half its height in the cold, and 0.74 eV at 300 K. The two states' parabolas cross 2.8 eV up, which is the classical barrier to capture without light. Any error in HSE06's gap passes into these energies.", "At a charge of 0 the electron settles on La, whose empty 4f levels r²SCAN puts too low, so that charge's energy and levels aren't settled. Whether a charge more negative than 0 is stable isn't known, since that turns on an energy that this method can't give.", "These numbers aren't settled, and are only for information. With the Fermi level at the valence-band top, the formation energy came out at 1.05 eV at a charge of 0 and 6.71 eV at −1. Counted from the valence-band top, the runs put the level (+1/0) at 4.89 eV and the level (0/−1) at 5.66 eV.", "O₂ is taken as no richer than at 1000 K and 1 bar, and all else is at 0 K. With the Fermi level less than 3.84 eV above the valence-band top its energy is below zero, so it would form until it had pushed the Fermi level back.", "Only the nearest neighbours are listed, so longer bonds may be left out. HSE06 often makes so wide a gap too narrow, by a few tenths of an eV or, in the widest, by over 2 eV, so levels may lie further from one edge or both than is given, and one just inside the true gap may be missed. The edges' error also passes into the formation energies of charged states, and of those with a shallow or localised carrier."], "on_the_method": {"known_error": "Twenty donors' levels were 0.15 eV from measured ones on average, but the seven deeper than 0.1 eV were 0.4 off and the worst 1.4; formation energies were 0.5 eV off for Schottky and Frenkel pairs, nearly all in halides, and a like calculation of neutral oxygen vacancies was 0.8 eV off."}}, "run_times": {"this_property": ["Our DFT code, r²SCAN single point (16 atoms, 75 k-points): 10 s on 4 vCPUs (AMD EPYC).", "Our DFT code, HSE06 single point with band energies (16 atoms, 48 k-points, bands at 1 k-point): 12 s on 16 vCPUs (AMD EPYC).", "Our DFT code, r²SCAN single point with band energies (16 atoms, 196 k-points, bands at 4 k-points): 14 s on 4 vCPUs (Intel Xeon).", "Our DFT code, r²SCAN DFPT Γ-point phonons, permittivity and Born charges with their ground state (16 atoms, 75 k-points, further k-points of its own for the field's response): 21 s on 16 vCPUs (AMD EPYC).", "pydefect, finite-size charge corrections, 12 runs: 2 to 3 s each on 4 vCPUs (AMD EPYC), summing to 32 s.", "Its runs, timed or not, include those on the perfect crystal, and any on an element, but not those behind its hull of competing phases."]}}